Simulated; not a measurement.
{"material": "amorphous P₀.₉Ga₀.₁O₂.₄ on Ge", "family": "amorphous insulators on silicon, germanium and other cubic channels", "design": {"channel": "Ge", "host": "P", "guest": "Ga", "share": 0.1, "nitrogen": 0}, "what": "one periodic stack of amorphous P₀.₉Ga₀.₁O₂.₄ and Ge(001), with two interfaces", "formula": "Ga4Ge88O112P36", "method": "A stack is periodic, with two abrupt interfaces on Ge(001), and has no native oxide, interlayer, hydrogen or fixed charge. The insulator has just enough extra anions to take the electrons of the faces' cut bonds. The insulator was melted and quenched between the faces by the learned potential PET-MAD, with every mass set to 25 u, under restraints that keep the channel whole, its back bonds free of anions, the anions apart and the film unpolarised. Then r²SCAN relaxed it for up to about eight steps at one k-point, with the channel's inner planes held, and lined up the two sides by the potentials at their atoms. The insulator's edges are medians over 6 cells of the glass alone, which PET-MAD quenched and r²SCAN relaxed. They are from PBE0 with 1/ε∞ of exact exchange, in one snapshot of PET-MAD's zero-point and 300 K vibrations. The channel's edges are HSE06's at r²SCAN's lattice, with the valence edge raised as spin–orbit coupling raises r²SCAN's. The code is our DFT code, but for the channel's lattice and spin–orbit shift and the glass's ε∞, which are VASP's.", "check_against_measurements": {"summary": "This method failed its check, against internal photoemission from one group on 12 channels and photoemission from seven groups on silicon. Between channels, a change in the insulator's conduction edge over the channel's valence edge was 0.68 eV off (root mean square), where 0.5 was allowed and predicting no change gives 0.70. A change of insulator was 0.69 eV off for electrons, against 0.64, and 0.87 for holes, against 0.92. Without silica, both were about twice as far off as predicting no change. Against internal photoemission, the conduction edges of insulators other than silica lay 0.5 eV too low on silicon, on average, and 0.5 eV too high on germanium. Barriers for holes were 0.7 eV too high on average, and Al₂O₃'s and HfO₂'s on silicon 0.9 to 2.3 eV too high. Nine of the alloy channels weren't compared, SiGe among them. The channel's gap, which the barrier for electrons subtracts, is unchecked, as are the density, the permittivity and the bonds.", "properties": {}}, "caveats": ["The potential feels no long-range field, and it sets where the ions near the interface end up, and so the interface's dipole. Melting eight pairs again in r²SCAN moved their mean barriers by up to 0.7 eV, and the standard errors leave that out.", "A stack has a gap if r²SCAN gives it over 0.3 eV at its one k-point. The others are averaged in, and the mean is unsound if they are the majority.", "By our own rule, a cell is partly crystallised if its cations' strongest Bragg peak is over half a perfect crystal's. Glassy ones have 0.15 to 0.4 of it, and some lie between.", "The hybrid's gaps of these glasses can miss those of real films by about 2 eV either way. Silica's is 9.9 eV against a measured 8.9 (Afanas'ev and Stesmans, 2000)."], "this_stack": {"electron_barrier_ev": null, "hole_barrier_ev": null, "r2scan_gap_at_one_k_point_ev": 0.138}, "mean_of_all_stacks": {"electron_barrier_ev": null, "hole_barrier_ev": null, "percent_with_a_gap": 30.0}, "partly_crystallised": false, "strongest_bragg_peak_of_the_cations": 0.337, "mean_atom_of_the_channel_faces": {"bonds_to_insulator_anions": 2.312, "bonds_to_insulator_cations": 0.188, "bonds_along_the_face": 0.0, "share_with_under_four_bonds": 0.0}, "largest_force_left_ev_angstrom": 0.079, "quench_ps": 14.4, "structure_from_learned_potential": {"lattice_angstrom": [[11.361, 0.0, 0.0], [0.0, 11.361, 0.0], [0.0, 0.0, 37.54]], "sites_fractional": [["Ge", 0.9865, 0.9703, 0.3746], ["Ge", 0.2422, 0.2462, 0.3888], ["Ge", 0.9832, 0.4754, 0.3744], ["Ge", 0.2787, 0.7699, 0.3745], ["Ge", 0.4777, 0.9828, 0.3781], ["Ge", 0.7711, 0.2771, 0.3765], ["Ge", 0.5245, 0.5142, 0.3822], ["Ge", 0.775, 0.7688, 0.3759], ["Ge", 0.1325, 0.3661, 0.3405], ["Ge", 0.3692, 0.1323, 0.3432], ["Ge", 0.1345, 0.8752, 0.3375], ["Ge", 0.3837, 0.619, 0.3403], ["Ge", 0.625, 0.3782, 0.3391], ["Ge", 0.8757, 0.1237, 0.3423], ["Ge", 0.6262, 0.8779, 0.3416], ["Ge", 0.8723, 0.6199, 0.3391], ["Ge", 0.0008, 0.2476, 0.3033], ["Ge", 0.2541, 0.0063, 0.3024], ["Ge", 0.0017, 0.7475, 0.303], ["Ge", 0.2501, 0.5, 0.3034], ["Ge", 0.4988, 0.249, 0.3039], ["Ge", 0.7496, 0.0026, 0.3035], ["Ge", 0.5032, 0.7502, 0.3033], ["Ge", 0.7487, 0.4996, 0.3015], ["Ge", 0.125, 0.125, 0.2648], ["Ge", 0.375, 0.375, 0.2648], ["Ge", 0.125, 0.625, 0.2648], ["Ge", 0.375, 0.875, 0.2648], ["Ge", 0.625, 0.125, 0.2648], ["Ge", 0.875, 0.375, 0.2648], ["Ge", 0.625, 0.625, 0.2648], ["Ge", 0.875, 0.875, 0.2648], ["Ge", 0.0, 0.0, 0.227], ["Ge", 0.25, 0.25, 0.227], ["Ge", 0.0, 0.5, 0.227], ["Ge", 0.25, 0.75, 0.227], ["Ge", 0.5, 0.0, 0.227], ["Ge", 0.75, 0.25, 0.227], ["Ge", 0.5, 0.5, 0.227], ["Ge", 0.75, 0.75, 0.227], ["Ge", 0.125, 0.375, 0.1891], ["Ge", 0.375, 0.125, 0.1891], ["Ge", 0.125, 0.875, 0.1891], ["Ge", 0.375, 0.625, 0.1891], ["Ge", 0.625, 0.375, 0.1891], ["Ge", 0.875, 0.125, 0.1891], ["Ge", 0.625, 0.875, 0.1891], ["Ge", 0.875, 0.625, 0.1891], ["Ge", 0.0, 0.25, 0.1513], ["Ge", 0.25, 0.0, 0.1513], ["Ge", 0.0, 0.75, 0.1513], ["Ge", 0.25, 0.5, 0.1513], ["Ge", 0.5, 0.25, 0.1513], ["Ge", 0.75, 0.0, 0.1513], ["Ge", 0.5, 0.75, 0.1513], ["Ge", 0.75, 0.5, 0.1513], ["Ge", 0.125, 0.125, 0.1135], ["Ge", 0.375, 0.375, 0.1135], ["Ge", 0.125, 0.625, 0.1135], ["Ge", 0.375, 0.875, 0.1135], ["Ge", 0.625, 0.125, 0.1135], ["Ge", 0.875, 0.375, 0.1135], ["Ge", 0.625, 0.625, 0.1135], ["Ge", 0.875, 0.875, 0.1135], ["Ge", 0.0072, 0.9991, 0.0746], ["Ge", 0.2531, 0.2479, 0.0732], ["Ge", 0.0064, 0.4968, 0.077], ["Ge", 0.2554, 0.7485, 0.0728], ["Ge", 0.4999, 0.9948, 0.0734], ["Ge", 0.752, 0.2506, 0.0756], ["Ge", 0.5038, 0.5006, 0.0747], ["Ge", 0.7421, 0.7551, 0.0771], ["Ge", 0.1144, 0.3669, 0.0358], ["Ge", 0.3719, 0.1126, 0.0334], ["Ge", 0.1301, 0.8765, 0.0342], ["Ge", 0.3905, 0.6258, 0.0331], ["Ge", 0.6276, 0.3747, 0.0376], ["Ge", 0.8784, 0.1256, 0.0384], ["Ge", 0.612, 0.8551, 0.0341], ["Ge", 0.8746, 0.6275, 0.0462], ["Ge", 0.9544, 0.2698, 0.9915], ["Ge", 0.2389, 0.9846, 0.9803], ["Ge", 0.9689, 0.7621, 0.0053], ["Ge", 0.2458, 0.5069, 0.999], ["Ge", 0.5249, 0.2284, 0.9979], ["Ge", 0.7696, 0.9708, 0.006], ["Ge", 0.4877, 0.7446, 0.9751], ["Ge", 0.7768, 0.4967, 0.0049], ["P", 0.8808, 0.7966, 0.6653], ["P", 0.9842, 0.9493, 0.7856], ["P", 0.3241, 0.3922, 0.4272], ["P", 0.6342, 0.083, 0.8816], ["O", 0.0309, 0.8331, 0.7648], ["O", 0.6819, 0.0794, 0.4672], ["O", 0.3898, 0.2695, 0.8232], ["O", 0.9423, 0.0376, 0.7607], ["P", 0.6767, 0.0832, 0.425], ["P", 0.8429, 0.9455, 0.6243], ["P", 0.3644, 0.358, 0.9429], ["O", 0.9078, 0.5349, 0.9173], ["O", 0.9581, 0.4989, 0.6839], ["O", 0.5488, 0.8054, 0.8869], ["O", 0.2384, 0.3561, 0.8641], ["O", 0.3389, 0.3152, 0.5444], ["O", 0.11, 0.1142, 0.4701], ["O", 0.01, 0.3085, 0.485], ["P", 0.1495, 0.6939, 0.877], ["O", 0.5189, 0.6542, 0.4085], ["O", 0.2846, 0.262, 0.6998], ["O", 0.4842, 0.1583, 0.5167], ["O", 0.047, 0.0005, 0.4179], ["P", 0.4725, 0.0054, 0.9413], ["O", 0.2514, 0.8138, 0.7511], ["O", 0.6623, 0.0716, 0.5737], ["O", 0.5117, 0.2609, 0.7012], ["Ga", 0.0953, 0.2851, 0.8643], ["O", 0.8774, 0.6746, 0.6471], ["O", 0.4101, 0.7017, 0.824], ["Ga", 0.7522, 0.9044, 0.8315], ["Ga", 0.6928, 0.2354, 0.5717], ["O", 0.657, 0.1691, 0.7661], ["O", 0.1092, 0.9805, 0.8048], ["P", 0.4439, 0.5482, 0.706], ["O", 0.407, 0.2516, 0.7581], ["O", 0.3164, 0.3573, 0.4642], ["P", 0.9403, 0.5266, 0.8773], ["O", 0.5579, 0.6604, 0.9405], ["P", 0.4517, 0.2566, 0.5401], ["O", 0.3638, 0.644, 0.7259], ["O", 0.5241, 0.0249, 0.9035], ["O", 0.7743, 0.9904, 0.5209], ["P", 0.7456, 0.162, 0.9503], ["O", 0.3951, 0.48, 0.8369], ["O", 0.2471, 0.0639, 0.8533], ["P", 0.9049, 0.3688, 0.6093], ["P", 0.7083, 0.9589, 0.558], ["O", 0.5911, 0.1583, 0.8535], ["O", 0.9573, 0.8796, 0.637], ["O", 0.2777, 0.2425, 0.9395], ["O", 0.4375, 0.3683, 0.9115], ["O", 0.6464, 0.5549, 0.8177], ["O", 0.9666, 0.6721, 0.9648], ["O", 0.1623, 0.8524, 0.9548], ["P", 0.7741, 0.1082, 0.4984], ["O", 0.1819, 0.6511, 0.9836], ["O", 0.2798, 0.4618, 0.9529], ["O", 0.6979, 0.2159, 0.4153], ["P", 0.1378, 0.7463, 0.7686], ["O", 0.8895, 0.4079, 0.9872], ["O", 0.4457, 0.4054, 0.4081], ["O", 0.7399, 0.2111, 0.5202], ["O", 0.702, 0.4001, 0.7295], ["O", 0.8166, 0.7405, 0.9178], ["O", 0.8846, 0.2775, 0.6435], ["O", 0.5026, 0.1168, 0.9615], ["P", 0.5947, 0.0479, 0.771], ["O", 0.4717, 0.0841, 0.7954], ["O", 0.1489, 0.6888, 0.8028], ["O", 0.1618, 0.6639, 0.9188], ["O", 0.0858, 0.2171, 0.4075], ["O", 0.8295, 0.9349, 0.5841], ["O", 0.1521, 0.607, 0.4686], ["O", 0.8909, 0.1177, 0.4784], ["P", 0.6385, 0.6274, 0.4305], ["O", 0.9874, 0.4058, 0.87], ["O", 0.6543, 0.6056, 0.8838], ["O", 0.6698, 0.5156, 0.4055], ["O", 0.1347, 0.0892, 0.9618], ["O", 0.7507, 0.1822, 0.6886], ["O", 0.6604, 0.9725, 0.7978], ["P", 0.1712, 0.0872, 0.8229], ["O", 0.8331, 0.4805, 0.626], ["O", 0.4376, 0.6115, 0.8873], ["O", 0.4276, 0.3385, 0.9794], ["O", 0.8796, 0.3744, 0.392], ["O", 0.3378, 0.9906, 0.9399], ["O", 0.7293, 0.7269, 0.419], ["P", 0.3815, 0.1812, 0.7916], ["O", 0.7308, 0.0339, 0.9628], ["O", 0.835, 0.5478, 0.8529], ["O", 0.9117, 0.838, 0.3825], ["O", 0.642, 0.8508, 0.5561], ["P", 0.7027, 0.5328, 0.7236], ["O", 0.3752, 0.8768, 0.3932], ["O", 0.5448, 0.0527, 0.4169], ["O", 0.7607, 0.5866, 0.9648], ["O", 0.722, 0.985, 0.8735], ["O", 0.2418, 0.6053, 0.8615], ["O", 0.8738, 0.8719, 0.9885], ["O", 0.9062, 0.9085, 0.8163], ["O", 0.6742, 0.2483, 0.9733], ["O", 0.2272, 0.4007, 0.7973], ["O", 0.9043, 0.8112, 0.7026], ["P", 0.7109, 0.6199, 0.8444], ["O", 0.0296, 0.6267, 0.8681], ["O", 0.5537, 0.3072, 0.5627], ["P", 0.2155, 0.73, 0.9517], ["P", 0.1554, 0.5971, 0.4304], ["P", 0.2539, 0.7257, 0.7169], ["P", 0.1456, 0.2048, 0.9405], ["O", 0.777, 0.6082, 0.745], ["P", 0.7768, 0.1963, 0.6499], ["P", 0.1232, 0.1071, 0.4299], ["O", 0.028, 0.3895, 0.6028], ["O", 0.6315, 0.6132, 0.4687], ["P", 0.8598, 0.5407, 0.6631], ["O", 0.8742, 0.2006, 0.951], ["O", 0.7621, 0.864, 0.6479], ["P", 0.8563, 0.6471, 0.9414], ["O", 0.0393, 0.5531, 0.4121], ["O", 0.404, 0.4342, 0.7272], ["O", 0.7339, 0.5471, 0.6805], ["O", 0.7016, 0.1645, 0.9112], ["O", 0.7472, 0.7459, 0.8389], ["O", 0.0762, 0.1844, 0.8271], ["P", 0.5519, 0.685, 0.8995], ["O", 0.5686, 0.5782, 0.7225], ["O", 0.526, 0.8947, 0.9586], ["P", 0.3008, 0.3814, 0.8286], ["O", 0.5542, 0.9957, 0.7376], ["O", 0.2539, 0.5059, 0.4133], ["O", 0.759, 0.0046, 0.4057], ["O", 0.4372, 0.5428, 0.6676], ["O", 0.0953, 0.1896, 0.9037], ["O", 0.2523, 0.0978, 0.4175], ["O", 0.1372, 0.6626, 0.7337], ["O", 0.2458, 0.7688, 0.6808], ["O", 0.8254, 0.3252, 0.5794], ["O", 0.1524, 0.8175, 0.8687], ["Ga", 0.6544, 0.2478, 0.7239], ["P", 0.3928, 0.2973, 0.7169], ["O", 0.8402, 0.0721, 0.637], ["P", 0.0153, 0.1875, 0.4976], ["O", 0.0778, 0.3001, 0.9608], ["O", 0.1914, 0.7128, 0.4099], ["O", 0.6775, 0.2201, 0.6251], ["P", 0.3775, 0.6119, 0.8492], ["O", 0.0267, 0.1334, 0.5325], ["O", 0.3486, 0.738, 0.9474], ["O", 0.2546, 0.1315, 0.789]]}, "structure_after_r2scan": {"lattice_angstrom": [[11.361, 0.0, 0.0], [0.0, 11.361, 0.0], [0.0, 0.0, 37.54]], "sites_fractional": [["Ge", 0.981, 0.9698, 0.3772], ["Ge", 0.2391, 0.2429, 0.3881], ["Ge", 0.9808, 0.4755, 0.3775], ["Ge", 0.2751, 0.7684, 0.3769], ["Ge", 0.4711, 0.9811, 0.3781], ["Ge", 0.7683, 0.2805, 0.377], ["Ge", 0.5195, 0.5168, 0.3828], ["Ge", 0.77, 0.7704, 0.3783], ["Ge", 0.1302, 0.3687, 0.3417], ["Ge", 0.3639, 0.1306, 0.3432], ["Ge", 0.1295, 0.8737, 0.3392], ["Ge", 0.381, 0.622, 0.3402], ["Ge", 0.6218, 0.3795, 0.3388], ["Ge", 0.8749, 0.1252, 0.3429], ["Ge", 0.6243, 0.8787, 0.3423], ["Ge", 0.8705, 0.6204, 0.3414], ["Ge", 0.0014, 0.249, 0.304], ["Ge", 0.2506, 0.0029, 0.303], ["Ge", 0.9994, 0.7455, 0.3038], ["Ge", 0.249, 0.4989, 0.3038], ["Ge", 0.4967, 0.2476, 0.3041], ["Ge", 0.7493, 0.0026, 0.304], ["Ge", 0.5033, 0.7509, 0.3035], ["Ge", 0.7493, 0.5002, 0.3023], ["Ge", 0.125, 0.125, 0.2648], ["Ge", 0.375, 0.375, 0.2648], ["Ge", 0.125, 0.625, 0.2648], ["Ge", 0.375, 0.875, 0.2648], ["Ge", 0.625, 0.125, 0.2648], ["Ge", 0.875, 0.375, 0.2648], ["Ge", 0.625, 0.625, 0.2648], ["Ge", 0.875, 0.875, 0.2648], ["Ge", 0.0, 0.0, 0.227], ["Ge", 0.25, 0.25, 0.227], ["Ge", 0.0, 0.5, 0.227], ["Ge", 0.25, 0.75, 0.227], ["Ge", 0.5, 0.0, 0.227], ["Ge", 0.75, 0.25, 0.227], ["Ge", 0.5, 0.5, 0.227], ["Ge", 0.75, 0.75, 0.227], ["Ge", 0.125, 0.375, 0.1891], ["Ge", 0.375, 0.125, 0.1891], ["Ge", 0.125, 0.875, 0.1891], ["Ge", 0.375, 0.625, 0.1891], ["Ge", 0.625, 0.375, 0.1891], ["Ge", 0.875, 0.125, 0.1891], ["Ge", 0.625, 0.875, 0.1891], ["Ge", 0.875, 0.625, 0.1891], ["Ge", 0.0, 0.25, 0.1513], ["Ge", 0.25, 0.0, 0.1513], ["Ge", 0.0, 0.75, 0.1513], ["Ge", 0.25, 0.5, 0.1513], ["Ge", 0.5, 0.25, 0.1513], ["Ge", 0.75, 0.0, 0.1513], ["Ge", 0.5, 0.75, 0.1513], ["Ge", 0.75, 0.5, 0.1513], ["Ge", 0.125, 0.125, 0.1135], ["Ge", 0.375, 0.375, 0.1135], ["Ge", 0.125, 0.625, 0.1135], ["Ge", 0.375, 0.875, 0.1135], ["Ge", 0.625, 0.125, 0.1135], ["Ge", 0.875, 0.375, 0.1135], ["Ge", 0.625, 0.625, 0.1135], ["Ge", 0.875, 0.875, 0.1135], ["Ge", 0.0046, 0.001, 0.0748], ["Ge", 0.2522, 0.2468, 0.0733], ["Ge", 0.0068, 0.4952, 0.0775], ["Ge", 0.2555, 0.7482, 0.0727], ["Ge", 0.4977, 0.9936, 0.0736], ["Ge", 0.7487, 0.2531, 0.076], ["Ge", 0.5022, 0.5009, 0.0751], ["Ge", 0.742, 0.7545, 0.0776], ["Ge", 0.1073, 0.36, 0.0363], ["Ge", 0.3645, 0.1053, 0.0335], ["Ge", 0.122, 0.8703, 0.035], ["Ge", 0.3829, 0.6184, 0.033], ["Ge", 0.6197, 0.372, 0.0376], ["Ge", 0.8706, 0.1237, 0.0389], ["Ge", 0.608, 0.8511, 0.0346], ["Ge", 0.8703, 0.6217, 0.0469], ["Ge", 0.9442, 0.2655, 0.9933], ["Ge", 0.2232, 0.9764, 0.9812], ["Ge", 0.9618, 0.7569, 0.0063], ["Ge", 0.2334, 0.5005, 0.0017], ["Ge", 0.5138, 0.2225, 0.0001], ["Ge", 0.7621, 0.9679, 0.0082], ["Ge", 0.4794, 0.7366, 0.9785], ["Ge", 0.7685, 0.4926, 0.0069], ["P", 0.7936, 0.8111, 0.6626], ["P", 0.9563, 0.9475, 0.787], ["P", 0.3226, 0.3857, 0.4257], ["P", 0.6136, 0.0774, 0.8826], ["O", 0.0016, 0.8352, 0.7642], ["O", 0.6742, 0.0798, 0.4646], ["O", 0.3687, 0.266, 0.8162], ["O", 0.9168, 0.0421, 0.7641], ["P", 0.6641, 0.0887, 0.4228], ["P", 0.8146, 0.9551, 0.6189], ["P", 0.3504, 0.3519, 0.9455], ["O", 0.885, 0.5319, 0.9186], ["O", 0.9018, 0.5273, 0.6765], ["O", 0.5252, 0.7954, 0.8914], ["O", 0.2247, 0.3436, 0.8617], ["O", 0.2834, 0.241, 0.5371], ["O", 0.0916, 0.1349, 0.4699], ["O", 0.0085, 0.3417, 0.471], ["P", 0.1388, 0.6876, 0.8788], ["O", 0.5076, 0.6482, 0.4128], ["O", 0.2548, 0.2632, 0.6921], ["O", 0.4615, 0.1334, 0.5057], ["O", 0.0415, 0.0025, 0.4203], ["P", 0.4584, 0.9977, 0.9437], ["O", 0.2249, 0.7968, 0.7646], ["O", 0.6495, 0.0593, 0.5659], ["O", 0.4818, 0.258, 0.6964], ["Ga", 0.0781, 0.2808, 0.8638], ["O", 0.7783, 0.6892, 0.645], ["O", 0.3949, 0.695, 0.8264], ["Ga", 0.7221, 0.8973, 0.8295], ["Ga", 0.6456, 0.2279, 0.5652], ["O", 0.6226, 0.1439, 0.7581], ["O", 0.0798, 0.9717, 0.8079], ["P", 0.4151, 0.541, 0.7136], ["O", 0.3664, 0.2202, 0.7503], ["O", 0.3197, 0.3539, 0.4631], ["P", 0.9242, 0.5258, 0.8789], ["O", 0.538, 0.6456, 0.9429], ["P", 0.4069, 0.213, 0.5316], ["O", 0.3333, 0.6267, 0.7368], ["O", 0.5096, 0.0149, 0.9059], ["O", 0.7922, 0.0135, 0.5162], ["P", 0.7333, 0.1529, 0.9517], ["O", 0.3776, 0.4709, 0.8361], ["O", 0.2244, 0.0605, 0.8535], ["P", 0.8301, 0.3967, 0.6037], ["P", 0.7147, 0.9594, 0.5484], ["O", 0.5652, 0.1588, 0.8569], ["O", 0.9034, 0.8751, 0.6401], ["O", 0.2647, 0.2365, 0.9411], ["O", 0.425, 0.3643, 0.9146], ["O", 0.6269, 0.5366, 0.8216], ["O", 0.9526, 0.6699, 0.965], ["O", 0.1449, 0.8426, 0.957], ["P", 0.764, 0.1281, 0.4939], ["O", 0.1648, 0.6421, 0.9858], ["O", 0.2649, 0.4547, 0.9558], ["O", 0.6845, 0.2218, 0.4142], ["P", 0.0967, 0.7376, 0.7722], ["O", 0.879, 0.4036, 0.9887], ["O", 0.4447, 0.4009, 0.4069], ["O", 0.7096, 0.2207, 0.5162], ["O", 0.673, 0.382, 0.7303], ["O", 0.796, 0.7404, 0.9207], ["O", 0.8341, 0.2941, 0.6355], ["O", 0.4868, 0.1101, 0.9632], ["P", 0.5592, 0.0267, 0.7674], ["O", 0.4441, 0.0755, 0.7936], ["O", 0.0801, 0.6735, 0.8052], ["O", 0.1598, 0.6551, 0.9204], ["O", 0.0806, 0.2141, 0.404], ["O", 0.8265, 0.9388, 0.5789], ["O", 0.1631, 0.5953, 0.4705], ["O", 0.8715, 0.1617, 0.4717], ["P", 0.6327, 0.6257, 0.4317], ["O", 0.9754, 0.4065, 0.872], ["O", 0.6393, 0.5996, 0.8863], ["O", 0.6674, 0.5221, 0.404], ["O", 0.1215, 0.0838, 0.9624], ["O", 0.7215, 0.1782, 0.6817], ["O", 0.6289, 0.9613, 0.7958], ["P", 0.1456, 0.0804, 0.8235], ["O", 0.7476, 0.4896, 0.626], ["O", 0.4207, 0.5974, 0.8884], ["O", 0.4118, 0.331, 0.9822], ["O", 0.8752, 0.3755, 0.3945], ["O", 0.3237, 0.9818, 0.9419], ["O", 0.7158, 0.7325, 0.421], ["P", 0.3517, 0.1691, 0.7871], ["O", 0.719, 0.0253, 0.9647], ["O", 0.822, 0.5514, 0.8539], ["O", 0.9045, 0.8407, 0.3873], ["O", 0.6642, 0.846, 0.5405], ["P", 0.67, 0.5162, 0.728], ["O", 0.3716, 0.8755, 0.3949], ["O", 0.5321, 0.058, 0.4163], ["O", 0.7469, 0.5858, 0.9678], ["O", 0.6968, 0.979, 0.8717], ["O", 0.224, 0.5959, 0.8613], ["O", 0.8713, 0.8729, 0.9918], ["O", 0.8775, 0.9009, 0.8168], ["O", 0.6612, 0.2382, 0.975], ["O", 0.2036, 0.4035, 0.7962], ["O", 0.7923, 0.8252, 0.7007], ["P", 0.6909, 0.6113, 0.8459], ["O", 0.0141, 0.6277, 0.8732], ["O", 0.4937, 0.2725, 0.5577], ["P", 0.2024, 0.7221, 0.9543], ["P", 0.1588, 0.5916, 0.4322], ["P", 0.2403, 0.726, 0.7271], ["P", 0.1321, 0.1998, 0.9411], ["O", 0.7514, 0.5838, 0.7494], ["P", 0.7424, 0.196, 0.6425], ["P", 0.1154, 0.1129, 0.4304], ["O", 0.9461, 0.4405, 0.5958], ["O", 0.6346, 0.6004, 0.4695], ["P", 0.7892, 0.5549, 0.6608], ["O", 0.8609, 0.1938, 0.9531], ["O", 0.7052, 0.8947, 0.6376], ["P", 0.8393, 0.645, 0.9429], ["O", 0.0389, 0.5534, 0.4148], ["O", 0.3698, 0.4182, 0.7285], ["O", 0.6773, 0.5459, 0.6852], ["O", 0.6888, 0.1519, 0.9126], ["O", 0.715, 0.7391, 0.839], ["O", 0.0511, 0.1784, 0.8278], ["P", 0.5329, 0.673, 0.902], ["O", 0.5355, 0.5568, 0.7343], ["O", 0.5106, 0.8899, 0.9629], ["P", 0.2814, 0.3751, 0.8257], ["O", 0.5088, 0.9616, 0.7377], ["O", 0.2537, 0.5025, 0.4128], ["O", 0.7448, 0.0111, 0.4025], ["O", 0.4154, 0.5557, 0.6755], ["O", 0.0822, 0.1882, 0.9043], ["O", 0.2464, 0.1021, 0.4207], ["O", 0.1112, 0.6667, 0.7353], ["O", 0.2569, 0.7893, 0.6943], ["O", 0.7486, 0.3499, 0.5752], ["O", 0.1462, 0.8115, 0.8712], ["Ga", 0.6248, 0.2345, 0.7181], ["P", 0.361, 0.2888, 0.7116], ["O", 0.8261, 0.0837, 0.63], ["P", 0.9968, 0.2311, 0.4902], ["O", 0.0654, 0.2944, 0.9619], ["O", 0.1926, 0.7107, 0.413], ["O", 0.6381, 0.2006, 0.6187], ["P", 0.3616, 0.6009, 0.85], ["O", 0.9894, 0.1993, 0.5277], ["O", 0.3349, 0.7358, 0.9538], ["O", 0.224, 0.1207, 0.7887]]}, "definitions": "The barrier for holes is the channel's valence edge less the insulator's, and that for electrons is the insulator's conduction edge less the channel's. By our own rule, the glass's valence edge passes over one filled level for every 20 anions, which in oxides usually puts it 0.2 to 0.7 eV under the highest, and with nitrogen can put it further. Its conduction edge passes over up to as many empty levels that are spread over fewer than ten atoms.", "notes_on_the_results": {"why_null": "Most of this design's stacks have no gap, so charge can cross their interfaces and pin the line-up. The mean barriers are left null, as are those of each stack with no gap."}, "run_times": ["r²SCAN and HSE06 on the channel's crystal in our DFT code (8 atoms): 44 s on 16 vCPUs (Intel Xeon).", "melt, quench and vibrations of the glass with PET-MAD, 6 runs (109 atoms): 1,324 to 4,031 s each on 4 vCPUs (AMD EPYC, Intel Xeon).", "r²SCAN relaxation of the glass in our DFT code, 6 runs (109 atoms): 533 to 1,363 s each on 16 vCPUs (AMD EPYC, Intel Xeon).", "levels of the glass in our DFT code, once with HSE06 and twice with dielectric-dependent PBE0, 6 runs (109 atoms): 267 to 585 s each on 16 vCPUs (AMD EPYC, Intel Xeon).", "melt and quench of the insulator on the channel with PET-MAD, 10 runs (240 atoms): 1,392 to 3,915 s each on 16 vCPUs (AMD EPYC).", "r²SCAN relaxation of the stack in our DFT code, 10 runs (240 atoms): 289 to 1,195 s each on 16 vCPUs (AMD EPYC, Intel Xeon)."]}